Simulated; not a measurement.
{"formula": "CaGa2S4", "space_group": "Fddd", "property": "refractive index and optical absorption", "method": {"name": "r²SCAN by independent particles, moved to HSE06's gap, without excitons, local fields, phonons or spin–orbit coupling", "program": "dft", "known_error": "In our tests on 54 crystals with direct gaps over 1.2 eV, it missed the refractive index measured below the gap by 3% on average, while Abbe numbers were about a quarter too high, and absorption near the edge was often only half the measured."}, "notes": ["The onsets share the error of HSE06's gap. In our tests on 150 semiconductors to which it gave 1 to 4 eV, HSE06 missed the measured gap by 0.3 eV on average, and was up to about 1 eV too narrow in ionic ones.", "Coordinates of k are in the reciprocal axes of the conventional cell.", "The remaining notes are on the crystal's structure and ground state.", "The gap in r²SCAN is typically 20 to 30% too narrow, by our tests."], "structure": {"origin_choice": 2, "cell": {"a": 12.15, "b": 20.129, "c": 20.23}, "sites": [["Ca", "8a", 0.125, 0.125, 0.125], ["Ca", "8b", 0.125, 0.125, 0.625], ["Ca", "16g", 0.125, 0.125, 0.3728], ["Ga", "32h", 0.0861, 0.3043, 0.2498], ["Ga", "32h", 0.1243, 0.2617, 0.7507], ["S", "32h", 0.0008, 0.3439, 0.4986], ["S", "32h", 0.0015, 0.2502, 0.6653], ["S", "32h", 0.0014, 0.0002, 0.9147], ["S", "32h", 0.0158, 0.0814, 0.7512]], "relaxed_in": "r²SCAN", "starting_structure": "a calculated one from the Materials Project"}, "values": {"refractive_index_at_long_wavelengths": 2.27, "electronic_permittivity": 5.15, "refractive_index_at_589_nm": 2.36, "refractive_index_at_589_nm_by_polarisation": {"along a": 2.45, "along b": 2.33, "along c": 2.28}, "birefringence_at_long_wavelengths": 0.144, "birefringence_at_589_nm": 0.165, "abbe_number": 21, "onset_of_direct_absorption_at_1_per_μm_eV": 4.36, "onset_above_band_gap_eV": 0.41, "onset_of_direct_absorption_at_10_per_μm_eV": 4.66, "direct_absorption_at_589_nm_per_μm": 0, "efficiency_of_an_ideal_solar_cell_0.5_μm_thick_by_direct_absorption_percent": 0.0}, "ground_state": {"method": "r²SCAN", "program": "dft", "energy_above_hull_meV_per_atom": 0, "magnetic_order": "none"}, "notes_on_the_results": {"notes": ["Every transition is moved up by 0.73 eV, which makes the least direct gap 3.97 eV, as in HSE06. The band gap in HSE06 is 3.95 eV, and without phonons nothing is absorbed between the two.", "The transition across r²SCAN's least direct gap, at a point near k = (0, 0.56, 0), is forbidden or nearly so: its Kane energy 2|p|²/m is under 0.01 eV. The first transition at that point whose mean Kane energy is 1 eV or more lies 0.56 eV higher.", "Direct absorption that is under 1 per μm, but can still matter in a thick piece, begins at the least direct gap of 3.97 eV.", "Some polarisation reaches 1 per μm at 4.34 eV, and at 4.48 eV all of them do, a spread of 0.14 eV. By axis, it is first reached at 4.34 eV along a, 4.48 eV along b and 4.36 eV along c.", "Up to 11 eV, the mean ε₂, smoothed, has a peak of 11 at 6.8 eV."]}, "run_times": {"this_property": ["HSE06 single point with band energies (56 atoms, 4 k-points, bands at 6 k-points): 1.8 min on 32 vCPUs (AMD EPYC).", "r²SCAN single point with independent-particle optics, 2 runs (56 atoms, 16 k-points): 58 s (1 k-point for the optics, 145 empty bands) and 40 min (270 empty bands) on 16 vCPUs (AMD EPYC).", "Together these used 12 vCPU-hours."]}}